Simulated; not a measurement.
{"formula": "U2Ta6O19", "space_group": "Cmcm", "property": "electric field gradients and quadrupole couplings", "method": {"name": "r²SCAN+U (U = 1 eV on uranium)", "program": "dft", "known_error": "In our tests on 74 crystals, none a known magnet or with a U, 83 quadrupole couplings lay typically 10% from the measured ones, but small ones can be far off, and in four salts with nearly degenerate d orbitals Fe's Mössbauer splittings were mostly 1.6 to 3 times too large."}, "notes": ["The gradients are for atoms at rest. Vzz is the tensor's principal value of largest size. A coupling is the size of eQVzz/h, for the isotope's tabulated quadrupole moment Q (Stone, IAEA, INDC(NDS)-0833, 2021). A site's number counts its element's sites in the structure's order.", "Spin–orbit coupling is left out, which can move the gradients at and beside U and Ta. In our tests it moved some heavy elements' by next to nothing, and Bi's in Bi₂Se₃ by over half.", "The gradients are those of the magnetic state, whose order, uneven filling of the orbitals or slight distortion can give a site a gradient or an asymmetry that the structure's symmetry forbids. Where it makes a site's atoms differ, the largest is given. An NQR line leaves out the hyperfine field of that order, which would split it.", "The remaining notes are on the crystal's structure and ground state.", "The ground state's moments on uranium are the spins alone, without the orbital moments that spin–orbit coupling brings. The real moments on uranium, and their order, may be quite different, or they may vanish.", "In our tests on UO₂, CeO₂ and CeF₃, the gap in r²SCAN+U was about 1 to 3 eV too narrow (against the measured gaps in Chen and Kaltsoyannis, J. Phys. Chem. C 126, 11426, 2022; Lukens et al., Chemical Science, 2023; and Itoh et al., Journal of Luminescence, 2009).", "With spin–orbit coupling a gap in r²SCAN+U is usually too narrow, so it needn't be nearer the real one than the gap without.", "r²SCAN+U can choose the wrong magnetic order, or give one to a crystal that really has none."], "caution": "Some of these results are doubtful; see the notes after them.", "structure": {"cell": {"a": 10.651, "b": 6.525, "c": 19.944}, "sites": [["U", "8e", 0.1686, 0, 0], ["Ta", "8f", 0, 0.1682, 0.1558], ["Ta", "16h", 0.1804, 0.3219, 0.6555], ["O", "4c", 0, 0.1114, 0.25], ["O", "8f", 0, 0.1319, 0.0539], ["O", "8f", 0, 0.297, 0.6582], ["O", "8g", 0.2067, 0.6956, 0.25], ["O", "16h", 0.131, 0.3731, 0.1546], ["O", "16h", 0.1592, 0.0066, 0.6446], ["O", "16h", 0.1923, 0.3091, 0.5562]], "relaxed_in": "r²SCAN+U (U = 1 eV on uranium)", "starting_structure": "a measured one from the Crystallography Open Database"}, "values": {"sites": {"U": {"Vzz_1e21_V_per_m2": null}, "Ta1": {"Vzz_1e21_V_per_m2": 24.0, "asymmetry": 0.53, "isotope": "181Ta", "quadrupole_coupling_size_MHz": 1843, "highest_NQR_line_MHz": 384}, "Ta2": {"Vzz_1e21_V_per_m2": 27.2, "asymmetry": 0.91, "isotope": "181Ta", "quadrupole_coupling_size_MHz": 2087, "highest_NQR_line_MHz": 408}, "O1": {"Vzz_1e21_V_per_m2": 2.46, "asymmetry": 0.34, "Vzz_axis": "along c (towards a neighbouring Ta)", "isotope": "17O", "quadrupole_coupling_size_MHz": 1.53, "highest_NQR_line_MHz": 0.448}, "O2": {"Vzz_1e21_V_per_m2": 1.41, "asymmetry": 0.47, "Vzz_axis": "towards a neighbouring Ta", "isotope": "17O", "quadrupole_coupling_size_MHz": 0.876, "highest_NQR_line_MHz": 0.253}, "O3": {"Vzz_1e21_V_per_m2": 4.54, "asymmetry": 0.77, "Vzz_axis": "along a (towards a neighbouring Ta)", "isotope": "17O", "quadrupole_coupling_size_MHz": 2.81, "highest_NQR_line_MHz": 0.772}, "O4": {"Vzz_1e21_V_per_m2": -1.8, "asymmetry": 0.57, "Vzz_axis": "at 81° to its shortest bond (to Ta)", "isotope": "17O", "quadrupole_coupling_size_MHz": 1.12, "highest_NQR_line_MHz": 0.317}, "O5": {"Vzz_1e21_V_per_m2": -2.28, "asymmetry": 0.98, "isotope": "17O", "quadrupole_coupling_size_MHz": 1.41, "highest_NQR_line_MHz": 0.375}, "O6": {"Vzz_1e21_V_per_m2": 2.65, "asymmetry": 0.77, "Vzz_axis": "at 72° to its shortest bond (to Ta)", "isotope": "17O", "quadrupole_coupling_size_MHz": 1.64, "highest_NQR_line_MHz": 0.45}, "O7": {"Vzz_1e21_V_per_m2": 0.73, "asymmetry": 0.63, "Vzz_axis": "at 15° to its shortest bond (to Ta)", "isotope": "17O", "quadrupole_coupling_size_MHz": 0.453, "highest_NQR_line_MHz": 0.127}}}, "ground_state": {"method": "r²SCAN+U", "program": "dft", "energy_above_hull_meV_per_atom": 0, "magnetic_order": "ferromagnetic", "kind_of_order_is_decided_in_this_method": false}, "notes_on_the_results": {"notes": ["In 10²¹ V/m², Vzz comes out as +25.2 (asymmetry 0.52) at U. That isn't given as a value, since the f shell may be partly filled, and this calculation can't be relied on for which of its orbitals are filled.", "By Löwdin's projections, O1's p orbital along the axis of Vzz holds 1.59 electrons, and the two across it 1.67 each on average; O3's p orbital along the axis of Vzz holds 1.55 electrons, and the two across it 1.68 each on average; O6's p orbital along the axis of Vzz holds 1.62 electrons, and the two across it 1.68 each on average. These counts move charge from anions to cations, so they compare only between sites with like neighbours, and to about 0.03 electron. In our tests an imbalance of under 0.2 electron followed the gradient poorly.", "Where the asymmetry is near 1, Vzz's sign and axis say little.", "The remaining notes are on the crystal's structure and ground state.", "The crystal's relaxation began in space group P6_3/mcm with 54 atoms in the primitive cell, and didn't keep that symmetry.", "One structure of this formula that might lie lower, U₂Ta₆O₁₉ (from the Materials Project, space group P6_3/mcm, with 54 atoms in its primitive cell), went uncalculated, so the energy above the hull may be too low.", "The magnetic order is undecided, since the lowest states are too close to rank with confidence.", "The electrons with a U may settle in several states, and this is the lowest that a search found in this cell. An order of f orbitals can distort a crystal far more here than it really does.", "The ground state's band edges weren't searched for again with spin–orbit coupling, so its gap with that may be too wide."]}, "run_times": {"this_property": ["r²SCAN+U single point with electric field gradients (54 atoms, 60 k-points, spin-polarised): 4.9 min on 16 vCPUs (AMD EPYC).", "r²SCAN+U single point (54 atoms, 60 k-points, spin-polarised): 5.2 min on 16 vCPUs (AMD EPYC).", "Together these used 2.7 vCPU-hours."]}}